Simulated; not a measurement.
{"fragment": "EtCpH", "formula": "C7H10", "abbreviations": {"EtCpH": "1-ethylcyclopentadiene, C7H10"}, "face": "Ni₂Al₃(10-11)", "about": "Part of a network of reactions for the thermal atomic layer deposition of Ni2Al3 on itself. The slab was cut from the crystal at rev-vdW-DF2's lattice (a = 4.023, c = 4.895 Å), and is 8.5 Å thick, with its lowest 56% of atoms held and Al outermost. In rev-vdW-DF2 it had the lowest surface energy of 27 endings of 9 low-index faces that aren't polar, each in its smallest cell, at chemical potentials midway between those of the film's equilibria with its two neighbouring solids. In rev-vdW-DF2's tests of this slab with Cl, CO and an adatom, a finer k-mesh than the energies' moved an energy of adsorption by up to 0.01 eV (0.9%), a wider cell (where the site was the same) by 0.01 eV (0.9%), and more held layers by 0.04 eV (2.9%), where the percentages are of those energies' mean size.", "method": "Plane-wave PAW DFT. rev-vdW-DF2 made the structures and vibrations, from starts that learned potentials proposed, and r²SCAN+rVV10, optB88-vdW and RPBE are single points on those structures. optB88-vdW is close kin to rev-vdW-DF2, so their agreement shows little, and RPBE has no dispersion, so it binds large fragments too weakly. A star marks what is adsorbed. Each fragment is alone in its cell on a clean face, where a film that grows is crowded and rough. Energies are electronic, with no zero-point energy unless they say so. The slab is Al60Ni30, with its lowest 50 atoms held, in a cell of 1.21 nm² by 27.5 Å, with a dipole correction. Its k-mesh is 2×2 shifted for structures and 3×3 for energies, which are extrapolated from a Gaussian smearing of 0.2 eV. Each energy had a search for lower electronic states. rev-vdW-DF2's also tested for a magnet, and the other methods have spin only where it found one. Free molecules and solids were relaxed in rev-vdW-DF2 too, in cells and meshes of their own, and each method has one cutoff for them and the slab. Atoms count as bonded within 1.22 times the sum of their covalent radii plus 0.1 Å, and hollows of different stacking aren't told apart. Wavenumbers are with the slab held still, so by the reduced mass the stretch of a bond to one of its atoms is too low, by up to about half where that atom is much the lighter.", "search": "The learned potential PET-MAD relaxed 112 starts, which were made by docking it at random sites. It then tried 96 changes to the lowest. Another learned potential relaxed 144 more starts. DFT relaxed 6 of the proposed structures.", "known_errors": ["Against 9 binding energies of H, O and small molecules on Ru, Rh and Ir, derived from measurements, the mean absolute error was 0.33 eV (29% of the mean size) in rev-vdW-DF2, 0.49 (43%) in r²SCAN+rVV10, 0.33 (29%) in optB88-vdW and 0.29 (25%) in RPBE. In rev-vdW-DF2, all of them were too strong. RPBE's error is mostly that of NH₃ and two alkanes, which it binds too weakly or not at all. In rev-vdW-DF2, 7 differences between them of over 0.2 eV (0.61 on average) were 25% off, and 100% had the right sign. So rev-vdW-DF2 missed our pass mark (0.2 eV and 25%, with differences under 50% off and 85% right in sign). Trends between faces are barely tested. No measured case had a halogen, a precursor or a large ligand, or was on Mo or a compound.", "A random 75 early fragments were searched again, about three times as hard and from another seed. In rev-vdW-DF2 that found a state over 0.1 eV lower (3% of a mean formation energy) in 6 of them, by at most 0.8 eV. The larger ones among them had had about 50 to 65 starts on PET-MAD, where later ones have 112."], "first_starts_that_became_something_else_on_PET-MAD": {"cyclo[C(CH2CH3)CCHCHCH2]* + H*": 2}, "adsorption_energy_eV": {"reaction": "EtCpH(g) → EtCpH*", "rev-vdW-DF2": -1.99, "r²SCAN+rVV10": -2.1, "optB88-vdW": -2.05, "RPBE": -0.74, "range": "1.36 eV, 79% of their mean size (0.11 eV without RPBE)", "signs": "agree"}, "formation_energy_eV": {"reaction": "7 CH4(g) → EtCpH* + 9 H2(g)", "rev-vdW-DF2": 5.11, "r²SCAN+rVV10": 5.92, "optB88-vdW": 5.03, "RPBE": 7.21, "range": "2.18 eV, 37% of their mean size (0.89 eV without RPBE)", "signs": "agree"}, "desorption": {"about": "Whole, by detailed balance with an ideal gas, assuming that every collision sticks with no barrier, on 15 sites a nm². It may react sooner. The adsorbate's atoms vibrate harmonically on a rigid slab, with imaginary modes and those under 50 cm⁻¹ raised to that, which understates the entropy of what is loosely bound.", "°C": [200, 300, 400], "rev-vdW-DF2_zero_point_change_on_adsorbing_eV": -0.0, "free_energy_of_adsorption_at_10_Pa_eV": {"rev-vdW-DF2": [-0.56, -0.26, 0.03], "r²SCAN+rVV10": [-0.67, -0.37, -0.08], "optB88-vdW": [-0.62, -0.32, -0.02], "RPBE": [0.69, 0.99, 1.29]}, "log10_rate_constant_per_s": {"rev-vdW-DF2": [-2.1, 1.6, 4.1], "r²SCAN+rVV10": [-3.2, 0.6, 3.2], "optB88-vdW": [-2.6, 1.1, 3.7], "RPBE": [11.3, 12.6, 13.5], "range": [14.5, 12.0, 10.3], "range_without_RPBE": [1.1, 1.0, 0.9]}}, "in_rev-vdW-DF2": {"bonded": "C to 1 Al (×4)", "bonds_to_the_slab_Å": {"C8–Al(s)": [2.11], "C9–Al(s)": [2.48], "C11–Al(s)": [2.51], "C13–Al(s)": [2.09]}, "own_bonds_Å": {"C1–C5": 1.53, "C5–C8": 1.54, "C8–C9": 1.49, "C9–C11": 1.38, "C11–C13": 1.48, "C8–C15": 1.56, "C13–C15": 1.55}, "bader_charge_e": -1.49, "bader_charges_e": {"C1": 0.01, "C5": 0.06, "C8": -0.51, "C9": -0.22, "C11": -0.18, "C13": -0.54, "C15": 0.03}, "work_function_eV": {"clean": 3.87, "with_it": 3.61}, "largest_move_of_a_slab_atom_Å": 0.35, "wavenumbers_cm-1": "66 97 111 117 156 220 239 259 285 312 404 453 553 629 740 758 769 804 862 892 897 929 964 984 1005 1053 1062 1095 1104 1122 1203 1239 1254 1297 1329 1348 1425 1436 1439 1442 1467 2762 2852 2861 2898 2912 2956 2972 3001 3069 3088", "poses_and_their_eV_above_it_on_the_structures_mesh": [["C to 1 Al (×4)", 0.0], ["C to 1 Al (×4)", 0.06], ["C to 1 Al (×4)", 0.18], ["C to 1 Al (×4)", 0.23], ["C to 1 Al (×4)", 0.28], ["C to 1 Al (×3)", 0.45]], "structure_Å": "C1 0.00 0.00 3.21; H2 -0.79 -0.75 3.39; H3 0.46 -0.22 2.23; H4 0.78 -0.16 3.97; C5 -0.53 1.43 3.27; H6 0.31 2.13 3.13; H7 -0.92 1.63 4.29; C8 -1.63 1.78 2.26; C9 -2.85 0.92 2.35; H10 -2.82 -0.16 2.52; C11 -4.02 1.65 2.36; H12 -5.01 1.22 2.51; C13 -3.76 3.10 2.20; H14 -4.40 3.72 2.86; C15 -2.25 3.19 2.54; H16 -2.13 3.41 3.63; H17 -1.71 4.02 2.04; Al(s) -0.96 1.62 0.26; Al(s) -3.74 0.70 0.05; Al(s) -4.24 3.62 0.23"}, "run_times": ["a search for a fragment's poses with the learned potential PET-MAD (107 atoms): 1,052 s on 16 vCPUs (Intel Xeon).", "relaxations with a learned potential, and not DFT (107 atoms): 26 s on one shared H100.", "rev-vdW-DF2 relaxation of a slab, 7 runs (90 to 107 atoms): 31 to 242 s each on 16 vCPUs (AMD EPYC, Intel Xeon).", "rev-vdW-DF2 single point on a slab, with a search for lower electronic states, 3 runs (90 to 107 atoms): 22 to 638 s each on 16 vCPUs (AMD EPYC, Intel Xeon).", "r²SCAN+rVV10 single point on a slab, with a search for lower electronic states, 2 runs (90 to 107 atoms): 172 to 209 s each on 16 vCPUs (AMD EPYC, Intel Xeon).", "optB88-vdW single point on a slab, with a search for lower electronic states, 2 runs (90 to 107 atoms): 69 to 123 s each on 16 vCPUs (AMD EPYC, Intel Xeon).", "RPBE single point on a slab, with a search for lower electronic states, 2 runs (90 to 107 atoms): 56 to 205 s each on 16 vCPUs (AMD EPYC, Intel Xeon).", "rev-vdW-DF2 force constants of an adsorbate by finite differences in the DFT code, 3 runs (107 atoms): 479 to 1,845 s each on 16 vCPUs (AMD EPYC, Intel Xeon)."]}